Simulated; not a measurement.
{"formula": "Sr9Cu2Zn4O14", "space_group": "C2/m", "property": "point defect", "of": {"defect": "Li on Sr's site", "site": ["Sr", "4i", 0.1934, 0, 0.0703]}, "method": {"name": "r²SCAN supercell at one k-point, searched from several starting structures in PBEsol, corrected for its size, and set against HSE06's band edges", "program": "VASP 6.6.1, with our DFT code for the band edges and the permittivity, and pydefect 0.10.1 for the correction", "known_error": "Twenty-four acceptors' levels were 0.26 eV from measured ones on average, and mostly too deep, and localised holes were up to 0.8 eV too deep; formation energies were 0.5 eV off for Schottky and Frenkel pairs, nearly all in halides, and a like calculation of neutral oxygen vacancies was 0.8 eV off."}, "notes": ["The remaining notes are on the crystal's structure and ground state.", "r²SCAN binds monovalent Cu in oxides too weakly against divalent Cu and the metal, by about 0.1 eV for each Cu atom in our test against measurement. So it makes Cu₂O unstable against CuO and Cu, though the real one is stable.", "r²SCAN puts Cu's and Ag's filled d levels too high, so such a compound's gap is typically 0.8 to 1.5 eV too narrow, and can close."], "caution": "Some of these results are doubtful; see the notes after them.", "values": {"host_band_gap_eV": 3.63, "stable_charges": [0, -1], "further_charges_may_be_stable": true, "transition_levels": [{"charges": "0/-1", "above_valence_band_eV": 1.14, "below_conduction_band_eV": 2.5, "kind": "hole localised at the defect"}], "formation_energy_with_fermi_level_at_valence_band_top_eV": {"+1": 2.32, "0": 1.47, "-1": 2.6}, "formation_energy_with_fermi_level_in_mid_gap_eV": 0.79, "growth_for_these_energies": {"favours_the_defect": "most", "chemical_potentials_from_elements_at_0_K_eV": {"Li": -2.0, "Sr": -3.95}, "in_equilibrium_with": ["elemental Cu", "solid SrO from the Materials Project", "solid Sr₂CuO₃ from the Materials Project", "solid SrZnO₂ from the Materials Project", "solid Li₆ZnO₄ from the Materials Project"]}, "unpaired_electrons": {"0": 1, "-1": 0}, "capture_of_a_carrier": {"charge_before": 0, "captures": "electron", "zero_phonon_line_eV": 2.49, "relaxation_energy_eV": 0.77, "mean_phonon_energy_meV": 56, "huang_rhys_factor": 13.8, "classical_barrier_to_nonradiative_capture_eV": 0.96, "emission_peak_if_radiative_eV": 1.72, "emission_width_at_300_K_eV": 0.55}}, "structure": {"cell": {"a": 22.109, "b": 3.614, "c": 11.298, "beta": 98.62}, "sites": [["Sr", "2a", 0, 0, 0], ["Sr", "4i", 0.0096, 0, 0.3087], ["Sr", "4i", 0.1866, 0, 0.3977], ["Sr", "4i", 0.1862, 0, 0.7251], ["Sr", "4i", 0.1934, 0, 0.0703], ["Cu", "4i", 0.3933, 0, 0.1238], ["Zn", "4i", 0.3899, 0, 0.7972], ["Zn", "4i", 0.3975, 0, 0.4616], ["O", "4i", 0.0811, 0, 0.5906], ["O", "4i", 0.0936, 0, 0.1437], ["O", "4i", 0.2974, 0, 0.7689], ["O", "4i", 0.3033, 0, 0.4297], ["O", "4i", 0.3095, 0, 0.0986], ["O", "4i", 0.4114, 0, 0.6355], ["O", "4i", 0.4748, 0, 0.1497]], "relaxed_in": "r²SCAN", "starting_structure": "a measured one from the Crystallography Open Database"}, "ground_state": {"method": "r²SCAN", "program": "our DFT code", "energy_above_hull_meV_per_atom": 2, "magnetic_order": "none"}, "notes_on_the_results": {"notes": ["Charges from +1 to −1 were calculated, in a supercell of 87 atoms whose images lie 10.8 Å apart. There, at one mean-value k-point, away from Γ, VASP relaxed twelve defect structures with PBEsol, and then, with r²SCAN, the best at each charge that the defect held. A relaxation stops, often at its first step in the second functional, once it is predicted to gain under 4 meV more in the first or 8 meV in the second, and that gain is counted. One that runs out of steps may have up to 50 meV left. The size correction (after Kumagai and Oba) uses a static permittivity of 12.0 to 13.2 by axis. Of three sites it is on the one that is lowest at a charge of −1, by 0.09 and 0.35 eV in PBEsol. Its other charges were started only there, and on another site its levels may differ. Of the five sites that Sr has, only three were calculated.", "Aligned by the mean electrostatic potential, HSE06's valence-band top lies 1.03 eV below r²SCAN's, and its conduction-band bottom 0.26 eV above r²SCAN's, whose gap is 2.34 eV with the supercell's settings. Unless it is said below, a deep level stays put while those edges move, so its depth changes by that edge's shift.", "At the level (0/−1) the hole is localised on a single Cu (one with 2 O neighbours). Its energy is taken from the orbital that it empties, in the distorted cell with that orbital filled, since r²SCAN would spread it out, and moves with the valence-band top from r²SCAN to HSE06. It isn't known whether the defect can turn positive, since no starting structure put a second hole into the first one's distortion.", "At a charge of −1, it has 3 O at 2.00 to 2.08 Å, where Sr had 6 O at 2.47 to 2.62 Å (of which 3 O are now 2.88 to 3.37 Å away), and lies 0.7 Å off the site. At a charge of 0 the defect has the localised hole. 68% of its orbital is on one Cu, with 28% in all on two O nearby. The Cu's 2 bonds to O, of 1.80 to 1.83 Å, shorten by 0.07 Å. The angle between those two bonds closes from 177° to 167°.", "These energies put the crystal 2 meV per atom above its competing phases of other formulas, which is within the functional's error, so it is taken as level with them, which narrows the chemical potentials' range or fixes them.", "At a charge of 0 the defect can capture an electron from the conduction-band bottom, which frees 2.49 eV. The atoms then move, by 2.6 amu^½ Å in mass-weighted distance, and give 0.77 eV to phonons, so the emission peaks at 1.72 eV. Of that relaxation, 0.29 eV is the correction for the cell's size, mostly for the ions' polarisation beyond it. The motion and its forces are only those within the cell. By the forces that set off that motion, the phonons' mean energy is 56 meV, and so the Huang–Rhys factor is 14. That makes the band 0.49 eV wide at half its height in the cold, and 0.55 eV at 300 K. The two states' parabolas cross 0.96 eV up, which is the classical barrier to capture without light. Any error in HSE06's gap passes into these energies. Stiff modes rule the phonons' mean energy, so the Huang–Rhys factor is a lower bound. In our tests in GaN, this method's emission peaks were 0.15 to 0.9 eV too low.", "By this method a hole also traps itself in the perfect crystal, by 0.60 eV, so no more than the rest of its depth binds it to the defect.", "O₂ is taken as no richer than at 1000 K and 1 bar, and all else is at 0 K. With the Fermi level less than 1.03 eV below the conduction-band bottom its energy is below zero, so it would form until it had pushed the Fermi level back.", "Only the nearest neighbours are listed, so longer bonds may be left out. HSE06 often makes so wide a gap too narrow, by a few tenths of an eV or, in the widest, by over 2 eV, so levels may lie further from one edge or both than is given, and one just inside the true gap may be missed. The edges' error also passes into the formation energies of charged states, and of those with a shallow or localised carrier."]}, "run_times": {"this_property": ["Our DFT code, r²SCAN single point (29 atoms, 40 k-points): 28 s on 4 vCPUs (AMD EPYC).", "Our DFT code, HSE06 single point with band energies (29 atoms, 40 k-points, bands at 2 k-points): 4.3 min on 32 vCPUs (AMD EPYC).", "Our DFT code, r²SCAN single point with band energies (29 atoms, 60 k-points, bands at 4 k-points): 11 s on 16 vCPUs (AMD EPYC).", "Our DFT code, r²SCAN DFPT Γ-point phonons, permittivity and Born charges with their ground state (29 atoms, 40 k-points, further k-points of its own for the field's response): 3.1 min on 16 vCPUs (AMD EPYC).", "pydefect, finite-size charge corrections, 20 runs: 2 to 4 s each on 4 vCPUs (AMD EPYC), summing to 51 s.", "Its runs, timed or not, include those on the perfect crystal, and any on an element, but not those behind its hull of competing phases."]}}